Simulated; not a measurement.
{"formula": "C11H13NO", "space_group": "P2_1", "property": "orbital make-up of the electronic states", "method": {"name": "r²SCAN+rVV10, with Löwdin's projections of the states", "program": "our DFT code", "known_error": "In our tests on 61 crystals, our DFT code and VASP agreed within 0.05 eV on a centre and 1 point on a share nine times in ten, but another choice of orbitals often changes a share by 10 to 60% of itself, and typically moves a centre by 0.1 eV, or by 0.3 for an early metal's d and 0.7 for a metal's p."}, "notes": ["Our DFT code projects the states on free atoms' orbitals, made orthogonal by Löwdin's method, and our own script averages over energy, so counts and shares are approximate.", "A shell's centre is the mean energy of the middle 80% of its filled states, over all its element's atoms, and its marks are the means around their 10% and 90% points. Its count includes its share of the bonds, so a formally empty shell has one too.", "What a shell has below the lowest energy that is counted, as in the 2s bands of N, O and F, is left out, so its count can be short.", "Energies are from the valence-band top, and states are counted down to −12 eV. A shell may have gaps between its marks, so its centre is a mean and needn't be a level. Weight in a distant band can pull a mark far out, and the centre too.", "The shares of the highest filled and the lowest empty state are means over any states that are degenerate with them. Those within 0.3 eV can differ, since a flatter band nearby can outweigh that state.", "The rest of the states lies in shells that aren't named, such as most elements' outer s, or in no orbital, as between the atoms.", "The remaining notes are on the crystal's structure and ground state.", "In a crystal of molecules, the gap in r²SCAN+rVV10 was typically 35 to 45% narrower than by G₀W₀ in our tests."], "structure": {"cell": {"a": 7.729, "b": 6.035, "c": 9.52, "beta": 93.42}, "sites": [["C", "2a", 0.0679, 0, 0.2102], ["C", "2a", 0.1203, 0.8694, 0.1014], ["C", "2a", 0.1338, 0.9507, 0.3456], ["C", "2a", 0.1856, 0.0144, 0.7266], ["C", "2a", 0.1954, 0.9393, 0.5791], ["C", "2a", 0.2373, 0.6926, 0.1267], ["C", "2a", 0.2471, 0.7697, 0.3741], ["C", "2a", 0.2838, 0.7639, 0.5236], ["C", "2a", 0.301, 0.6391, 0.2623], ["C", "2a", 0.3941, 0.399, 0.0262], ["C", "2a", 0.3985, 0.6022, 0.6021], ["H", "2a", 0.0232, 0.6339, 0.8105], ["H", "2a", 0.0128, 0.1658, 0.4851], ["H", "2a", 0.0512, 0.0399, 0.7529], ["H", "2a", 0.0708, 0.9013, -0.0055], ["H", "2a", 0.2448, 0.893, 0.7991], ["H", "2a", 0.2522, 0.1729, 0.7444], ["H", "2a", 0.3354, 0.2668, 0.0862], ["H", "2a", 0.3692, 0.4321, 0.5685], ["H", "2a", 0.3889, 0.5014, 0.2828], ["H", "2a", 0.3841, 0.6113, 0.7154], ["H", "2a", 0.4174, 0.3403, 0.9209], ["H", "2a", 0.4645, 0.1295, 0.4158], ["H", "2a", 0.5179, 0.4477, 0.0787], ["O", "2a", 0.2809, 0.5833, 0.0079], ["N", "2a", 0.1073, 0.0532, 0.4715]], "relaxed_in": "r²SCAN+rVV10", "starting_structure": "a measured one from the Crystallography Open Database"}, "values": {"filled_shells": {"C 2p": {"electrons_per_atom": 2.8, "centre_eV": -5.26, "lower_mark_eV": -9.0, "upper_mark_eV": -1.3}, "H 1s": {"electrons_per_atom": 0.6, "centre_eV": -5.78, "lower_mark_eV": -9.3, "upper_mark_eV": -3.4}, "O 2p": {"electrons_per_atom": 4.2, "centre_eV": -4.98, "lower_mark_eV": -8.5, "upper_mark_eV": -1.5}, "N 2p": {"electrons_per_atom": 3.5, "centre_eV": -6.12, "lower_mark_eV": -10.0, "upper_mark_eV": -1.1}}, "shares_within_0.3_eV_of_the_valence_band_top_percent": {"C 2p": 71, "N 2p": 14, "O 2p": 9, "H 1s": 5, "the rest": 1}, "shares_within_0.3_eV_of_the_conduction_band_bottom_percent": {"C 2p": 87, "H 1s": 4, "N 2p": 3, "O 2p": 1, "the rest": 6}, "shares_of_the_highest_filled_state_percent": {"C 2p": 65, "N 2p": 22, "O 2p": 8, "H 1s": 5, "the rest": 1}, "shares_of_the_lowest_empty_state_percent": {"C 2p": 85, "H 1s": 5, "N 2p": 3, "O 2p": 1, "the rest": 7}}, "ground_state": {"method": "r²SCAN+rVV10", "program": "our DFT code", "energy_above_hull_meV_per_atom": 147, "magnetic_order": "none"}, "notes_on_the_results": {"notes": ["The remaining notes are on the crystal's structure and ground state.", "Its volume ends 5% smaller than in the measured structure from which it began. The calculation leaves out thermal and zero-point expansion."]}, "run_times": {"this_property": ["Our DFT code, r²SCAN+rVV10 single point with density of states (52 atoms, 48 k-points, 378-point k-mesh for the density of states): 4.7 min on 16 vCPUs (Intel Xeon)."]}}